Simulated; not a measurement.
{"property": "the formation energy and dipole of a step, from a vicinal face", "crystal": "bcc Ta", "terrace": "(110)", "step": "the step along [1-11]", "vicinal_face": "(3 2 -1)", "PBEsol_sizes_ang": {"terraces' width": 6.7, "step's period": 2.84, "step's height": 2.32}, "series": ["The step along [1-11] on Ta(110), by the terraces' width", "The step along [1-11] between (110) terraces, on the (3 2 -1) faces of bcc crystals, by the crystal"], "method": "Plane-wave PAW DFT in VASP 6.6.1, in r²SCAN+rVV10, PBEsol, RPBE and LDA, with the dataset Ta_pv (made for PBE), a cutoff of 400 eV and 0.3 eV of first-order Methfessel–Paxton smearing, from which the energies are extrapolated to none. In rVV10, b is 11.95. PBEsol relaxed the atoms, keeping their symmetry, until no force passed 0.007 eV/Å, with rough real-space projectors and 36 k-points in the whole zone. Each method's energy is a single point on that structure, stretched to the method's own bulk lattice, on 184 k-points in PBEsol and as dense a mesh in the others. Each slab's energy includes a small correction for the truncation of its Ewald sum. The runs have no spin. There is no spin–orbit, zero-point or thermal term. No reconstruction was tried, though some real faces and edges have one.", "definitions": "A vicinal face is a regular staircase of terraces and steps, each one layer high. The step's energy is the face's energy less that of its terraces, for each period or length of step, so it includes the steps' interaction at this spacing. The terraces' part is read from a straight line through the energies of relaxed flat slabs of 3 to 11 layers, whose single points have 1392 k-points, at as many Ta atoms for the area projected on the terrace. That fit, and the mean that gives the terrace's work function, weight the thicker slabs more. The dipole is the fall in the work function from the flat terrace's, times the face's area for each period of step and the vacuum's permittivity, and is positive with its positive end outward. Each slab was cut from the bulk crystal with a centre of inversion, so that its two faces are alike, and no atom is held. Lengths are in Å, and atoms are listed from the outermost in. Neighbours are those within 3.41 Å as cut. An atom's move and the mean change in its distances to them are from the slab as cut. Its d centre is the mean energy of its filled d states, relative to the Fermi level.", "known_errors": "This method missed our check against 13 measured step energies, some of which are free energies at high temperature. r²SCAN+rVV10's median error was 17% (PBEsol 11%, LDA 14%, RPBE 41%), within our mark of 20%, but only 61% of clearly different pairs came in the right order, where we asked for 80%. Its eight values on Cu, Ag, Pt and Pb were all within 20%, and two on TiN(100) within 31%. On Nb(110) it was five times the measured value, whose surface probably held oxygen. Its dipoles were 28% under the measured one on Cu(111), and 76% under on Pt(111). In PBEsol tests, steps' energies on Cu(111), Cu(100), Ru(0001), Mo(110) and Ir(111) stayed within ±1.5% in slabs 16 to 24 Å thick. Al's were up to 17% higher at 18 Å than at 24 Å with a denser k-mesh and wider smearing, and their dipoles were up to 3.5 times as large, or of the other sign. From 24 to 36 Å, four of Al's then stayed within ±3%, though their dipoles still moved by 10 to 28%. One on Ir(110) varied by ±9% from 18 to 30 Å, one on Pb(100) by ±10% from 18 to 24 Å, and one on Pb(111) by ±13% from 18 to 36 Å. On wide terraces of Cu and Ag, a k-mesh 1.7 times as dense each way moved them by 1 to 3%. Relaxing in each method moved those on Cu, Ru, Mo and TiN(100) by at most 0.5%. None of 13 steps found a lower structure when shaken in a cell twice as long.", "step_energy_meV_per_period": {"r²SCAN+rVV10": 565, "PBEsol": 535, "RPBE": 472, "LDA": 539}, "step_energy_meV_per_ang": {"r²SCAN+rVV10": 197.6, "PBEsol": 188.4, "RPBE": 163.2, "LDA": 190.8}, "agreement": "The methods agree on its sign, and their range is 18% of their mean.", "changes_in_PBEsol's_energy_per_period_in_numerical_checks": {"a slab about 13 Å thick in place of 18": "+12 meV (2%)", "a k-mesh about 1.25 times as coarse each way": "-2 meV (0%)", "the two flat slabs of the nearest thicknesses in place of the line through all": "+6 meV (1%)"}, "trial_with_spin": "In r²SCAN+rVV10, on the relaxation's k-mesh and begun with 1 μB on each transition-metal atom, the thinner slab kept up to 0.29 μB on an atom, and changed in energy by -8 meV for each period of step, with its terrace and all that lies beneath.", "vicinal_face's_surface_energy_J_per_m2": {"r²SCAN+rVV10": 3.1, "PBEsol": 2.874, "RPBE": 2.463, "LDA": 2.935}, "vicinal_face's_work_function_eV": {"r²SCAN+rVV10": 4.25, "PBEsol": 4.23, "RPBE": 4.0, "LDA": 4.41}, "step_dipole_debye_per_period": {"r²SCAN+rVV10": 0.385, "PBEsol": 0.33, "RPBE": 0.345, "LDA": 0.302}, "change_in_PBEsol's_dipole_on_the_thinner_slab": "+0.001 debye (0%)", "in_PBEsol": {"missing_neighbours_per_period_beyond_the_terraces'": 2.0, "estimate_from_the_terrace's_energy_and_square_roots_of_neighbour_counts_meV_per_period": 684, "fall_in_the_step's_energy_by_relaxation_meV_per_period": 130, "slab": {"face": "(3 2 -1)", "atoms": {"Ta": 19}, "thickness_in_the_terrace's_layers": 7.6, "cell_ang": [[2.843, 0.0, 0.0], [0.948, 7.091, 0.0], [0.0, 0.0, 27.8]], "upper_face's_atoms_that_lack_neighbours": ["Ta at 2.91 1.47 21.58; 8 neighbours; moved by +0.07 -0.05 -0.22; bonds -3.2%; d centre -1.54 eV", "Ta at 2.84 6.13 20.86; 10 neighbours; moved by +0.00 +0.05 -0.05; bonds -1.4%; d centre -1.61 eV", "Ta at 1.86 3.55 20.07; 12 neighbours; moved by -0.04 +0.00 +0.03; bonds -0.2%; d centre -1.67 eV"]}}, "terrace's_surface_energy_J_per_m2": {"r²SCAN+rVV10": 2.811, "PBEsol": 2.591, "RPBE": 2.223, "LDA": 2.647}, "terrace's_work_function_eV": {"r²SCAN+rVV10": 4.96, "PBEsol": 4.85, "RPBE": 4.62, "LDA": 4.99}, "bulk_lattices_ang": {"r²SCAN+rVV10": {"a": 3.303}, "PBEsol": {"a": 3.282}, "RPBE": {"a": 3.339}, "LDA": {"a": 3.259}}, "doubts": ["Some of these results are doubtful; see the notes after them."], "notes_on_the_results": {"doubts": ["In r²SCAN+rVV10, spin lowers the thinner slab by 8 meV for each period of step, so that method's values, which are without spin, aren't of its lowest state. The other methods weren't tried with spin."]}, "run_times": ["r²SCAN+rVV10 fit of a bulk lattice, in VASP (1 atoms): 131 s on 16 vCPUs (AMD EPYC).", "PBEsol fit of a bulk lattice, in VASP (1 atoms): 31 s on 16 vCPUs (AMD EPYC).", "RPBE fit of a bulk lattice, in VASP (1 atoms): 37 s on 16 vCPUs (AMD EPYC).", "LDA fit of a bulk lattice, in VASP (1 atoms): 33 s on 16 vCPUs (AMD EPYC).", "PBEsol relaxation of a slab, in VASP, 11 runs (3 to 19 atoms): 57 to 1,126 s each on 16 vCPUs (AMD EPYC, Intel Xeon).", "r²SCAN+rVV10 single point of a slab, in VASP, 12 runs (3 to 19 atoms): 207 to 3,270 s each on 16 vCPUs (AMD EPYC, Intel Xeon).", "PBEsol single point of a slab, in VASP, 12 runs (3 to 19 atoms): 73 to 1,228 s each on 16 vCPUs (AMD EPYC, Intel Xeon).", "RPBE single point of a slab, in VASP, 10 runs (3 to 19 atoms): 98 to 1,066 s each on 16 vCPUs (AMD EPYC, Intel Xeon).", "LDA single point of a slab, in VASP, 10 runs (3 to 19 atoms): 97 to 828 s each on 16 vCPUs (AMD EPYC)."]}